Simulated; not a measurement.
{"formula": "ErBi2O4Br", "space_group": "P4/mmm", "property": "infrared spectrum", "method": {"name": "r²SCAN, from the harmonic vibrations at Γ and the Born charges", "program": "our DFT code", "known_error": "In our tests of r²SCAN on 200 measured infrared and Raman lines of 41 crystals, half of the frequencies were within 1.6% and nine in ten within 7%, soft ones worst, but no intensity was compared with a measurement; none of those tests used our PAW files with 4f in the core."}, "notes": ["By symmetry, the optical modes are 2A1g + B1g + 3Eg, seen in Raman spectra alone; 3A2u + 4Eu, seen in infrared spectra alone; and B2u, seen in neither.", "Only a few kinds of bond are examined in naming a mode's motion, so it may also stretch others.", "The lines are at their harmonic, transverse frequencies. Stability away from Γ wasn't calculated. Intensities are areas, averaged over directions and for a mole of the formula as it's written. A relative one has the largest as 100, and is null where symmetry forbids the line. Brackets give the direction of the field that is absorbed. Only the main shares of the kinetic energy are given.", "The values leave out spin–orbit coupling.", "The remaining notes are on the crystal's structure and ground state.", "Er is calculated as trivalent, with its 4f electrons held in the core, so their moment and levels are left out. Its PAW file is pslibrary's, regenerated with an added f projector that was set by agreement with VASP.", "The gap in r²SCAN is typically 20 to 30% too narrow, by our tests.", "With spin–orbit coupling a gap in r²SCAN is usually too narrow, so it needn't be nearer the real one than the gap without.", "The ground state's values with spin–orbit coupling are our DFT code's without it, plus the changes that VASP finds in r²SCAN, since our DFT code can't add it with our PAW files that hold 4f electrons in the core."], "caution": "The crystal's structure or ground state is in some doubt; see the notes after the results.", "values": {"infrared_active_lines": 7, "strongest_line_cm-1": 269, "its_intensity_km_per_mol": 4327, "total_intensity_km_per_mol": 6876, "highest_polar_longitudinal_frequency_cm-1": 546, "lines": [{"frequency_cm-1": 59, "symmetry": "Eg", "relative_intensity": null, "raman_active": true, "kinetic_energy": "Bi 96%"}, {"frequency_cm-1": 71, "symmetry": "Eu (⊥ c)", "relative_intensity": 5, "raman_active": false, "kinetic_energy": "Br 88%"}, {"frequency_cm-1": 79, "symmetry": "A2u (∥ c)", "relative_intensity": 3, "raman_active": false, "kinetic_energy": "Br 85%"}, {"frequency_cm-1": 105, "symmetry": "Eu (⊥ c)", "relative_intensity": 0, "raman_active": false, "kinetic_energy": "Er 70%, Bi 29%"}, {"frequency_cm-1": 126, "symmetry": "A1g", "relative_intensity": null, "raman_active": true, "kinetic_energy": "Bi 96%"}, {"frequency_cm-1": 193, "symmetry": "A2u (∥ c)", "relative_intensity": 0, "raman_active": false, "kinetic_energy": "Er 64%, Bi 34%"}, {"frequency_cm-1": 269, "symmetry": "Eu (⊥ c)", "relative_intensity": 100, "raman_active": false, "kinetic_energy": "O 90%", "motion": "stretches Er–O"}, {"frequency_cm-1": 277, "symmetry": "Eg", "relative_intensity": null, "raman_active": true, "kinetic_energy": "O 96%", "motion": "stretches Bi–O and Er–O"}, {"frequency_cm-1": 310, "symmetry": "B2u", "relative_intensity": null, "raman_active": false, "kinetic_energy": "O 100%", "motion": "stretches Er–O and Bi–O"}, {"frequency_cm-1": 419, "symmetry": "A2u (∥ c)", "relative_intensity": 31, "raman_active": false, "kinetic_energy": "O 91%", "motion": "stretches Er–O and Bi–O"}, {"frequency_cm-1": 443, "symmetry": "B1g", "relative_intensity": null, "raman_active": true, "kinetic_energy": "O 100%", "motion": "stretches Er–O and Bi–O"}, {"frequency_cm-1": 469, "symmetry": "Eg", "relative_intensity": null, "raman_active": true, "kinetic_energy": "O 100%", "motion": "stretches Bi–O and Er–O"}, {"frequency_cm-1": 470, "symmetry": "Eu (⊥ c)", "relative_intensity": 18, "raman_active": false, "kinetic_energy": "O 100%", "motion": "stretches Bi–O"}, {"frequency_cm-1": 553, "symmetry": "A1g", "relative_intensity": null, "raman_active": true, "kinetic_energy": "O 96%", "motion": "stretches Er–O and Bi–O"}]}, "structure": {"cell": {"a": 3.858, "c": 9.241}, "sites": [["Er", "1a", 0, 0, 0], ["Bi", "2h", 0.5, 0.5, 0.2666], ["O", "4i", 0, 0.5, 0.1464], ["Br", "1b", 0, 0, 0.5]], "relaxed_in": "r²SCAN", "starting_structure": "a measured one from the Crystallography Open Database"}, "ground_state": {"method": "r²SCAN", "program": "our DFT code", "energy_above_hull_meV_per_atom": 0, "magnetic_order_without_4f_moments": "none"}, "notes_on_the_results": {"notes": ["The Born charges, as means over directions and each element's atoms, are 4.18 for Er, 4.30 for Bi, −2.73 for O and −1.85 for Br. A line's dipole needn't follow from the mean Born charges, since their principal values run from 2.82 to 5.04 for Bi and from −3.81 to −2.16 for O.", "The remaining notes are on the crystal's structure and ground state.", "The ground state's band edges weren't searched for again with spin–orbit coupling, so its gap with that may be too wide."]}, "run_times": {"this_property": ["Our DFT code, r²SCAN DFPT Γ-point phonons, permittivity and Born charges with their ground state (8 atoms, 100 k-points, 400-point k-mesh for the field's response in a reduced basis, 1,176-point k-mesh for the sum of the electric susceptibility): 68 s on 16 vCPUs (AMD EPYC)."]}}